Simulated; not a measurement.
{"step": "Si–O + H₂O → Si–OH + H–O", "site": "one of the stack's own Si–O bonds", "place": "1.4 Å into the amorphous SiO₂ from interface 1, the Si face, (0001), of 4H-SiC under SiO₂", "stack": "SiO₂ on the polar faces of 4H-SiC (model 4)", "series": ["the reactions of one bond (at Si208–O248, one of the stack's own Si–O bonds) in a stack of SiO₂ on the polar faces of 4H-SiC (model 4), by the reagent"], "model": "The clean cell has 280 atoms and is 11.1 × 11.1 Å in the plane. It repeats 15 Å of 4H-SiC and 11 Å of amorphous SiO₂, with no vacuum. In the plane the 4H-SiC has r²SCAN's lattice constant (a = 3.078 Å). The film is one small, fully bonded network of about 2.3 g/cm³, which stands in for the glass. Interface 1 has 11 Si–O bonds to the film, with one C adatom on a hollow between three Si (the H3 site) and one C atom on a Si site of the top plane. Interface 2 has six C–Si and three C–O bonds to the film. The cell is one of 48 networks that were annealed by switching bonds under a model of springs, with eight H atoms on chosen sorts of site. The learned potential PET-MAD relaxed the lowest, and r²SCAN chose among eight for a low energy, a clean gap, a small field in the channel and a usual density. The cell was aged until 47 anneals and pushes with PET-MAD proposed nothing that r²SCAN put 0.01 eV lower. r²SCAN then relaxed its atoms and its period. A real interface has many local structures, and this is only one.", "method": "Plane-wave PAW DFT in our DFT code, with waves that fade out about a cutoff of 510 eV and end at 561, the one k-point (¼, ¼, ¼) and 0.01 eV of Gaussian smearing. A model of springs sketched routes for this step, with its possible partners and the sides from which they meet. A learned potential followed those, and proposed 2 routes. The meta-GGA r²SCAN took a single point at each one's top, and relaxed the ends of each, with all atoms free in a fixed lattice. It ran a climbing-image nudged elastic band of five inner images on 2 of them, and the one with about the lowest top is given, with a preference for the named bonds and for low ends. The screened hybrid HSE06 then relaxed that route's ends and band again. The values in the double range-separated hybrid HISS are single points on HSE06's structures. The values in r²SCAN+rVV10 and the GGA RPBE are single points on r²SCAN's structures. The periodic images of each stage's fitted dipole are removed by this study's own model of layered dielectrics. Every functional's start, top and end were solved with a search for lower electronic states. This is one step at one site of one model, and another mechanism can be lower. The energies have no vibrations, tunnelling or temperature.", "known_errors": "Against 10 measured activation energies of H₂'s reaction with dangling bonds and of the H's loss, with zero-point terms, HSE06 was 0.35 eV off on average (16% of their size). That missed our marks, but beat predicting no change between like cases. The others' mean misses were: HISS 0.36 eV (17%), r²SCAN 0.39 eV (18%). At the Si and Ge of a channel, its barriers counted from H₂ in the gas were on average 0.33 eV too low (21%), and its energies to free an H atom 0.48 eV too high (18%). Some of the measured barriers count from H₂ dissolved in the oxide, which could move that first error by 0.1 eV (6%) either way. Those are all in Si, SiGe, SiC or SiO₂, and no other material's, passivant's or step's energy was checked. In 162 cases drawn at random, a wider search from another seed found a top over 0.1 eV lower in r²SCAN for 11, by up to 1.05 eV (65% of its barrier). In 124 cases, VASP's r²SCAN barrier on the same structures differed by 0.01 eV on average (0.9%).", "conventions": "The reaction energy is the end's less the start's. Each is this route's own local minimum, with the reactants or the products side by side, and their lowest form can lie well under it. Atoms keep their numbers in the clean stack, but for added ones and the site's own H, which follow those, and z runs across the layers. Each near atom is given in one periodic image, so a bond may cross the cell's edge. An IAO charge is an atom's charge in our DFT code's intrinsic atomic orbitals.", "bonds_in_HSE06": {"broken": ["Si208–O248", "O281–H283"], "formed": ["Si208–O281", "O248–H283"]}, "barrier_eV": {"HSE06": 1.51, "HISS": 1.61, "r²SCAN": 1.47, "r²SCAN+rVV10": 1.45, "RPBE": 1.6}, "reverse_barrier_eV": {"HSE06": 0.64, "HISS": 0.74, "r²SCAN": 0.64, "r²SCAN+rVV10": 0.63, "RPBE": 0.51}, "reaction_energy_eV": {"HSE06": 0.88, "HISS": 0.87, "r²SCAN": 0.83, "r²SCAN+rVV10": 0.81, "RPBE": 1.09}, "eV over the neutral site alone and H₂O in the gas": {"start": {"HSE06": -0.01, "HISS": -0.06, "r²SCAN": -0.21, "r²SCAN+rVV10": -0.42, "RPBE": 0.32}, "top": {"HSE06": 1.5, "HISS": 1.54, "r²SCAN": 1.25, "r²SCAN+rVV10": 1.02, "RPBE": 1.91}, "end": {"HSE06": 0.86, "HISS": 0.81, "r²SCAN": 0.62, "r²SCAN+rVV10": 0.39, "RPBE": 1.4}}, "agreement_of_the_functionals": {"spread_of_the_barrier": "0.16 eV, or 11% of HSE06's barrier", "all_give_the_reaction_energy_one_sign": true}, "paths": {"HSE06": {"distance_along_it_angstrom": [0.0, 1.18, 2.29, 3.29, 4.31, 5.19, 6.1], "uncorrected_energy_eV": [0.0, 0.21, 0.58, 0.73, 1.51, 1.06, 0.87], "lengths_angstrom": {"Si208–O248": [1.63, 1.63, 1.65, 1.69, 1.91, 2.62, 2.94], "Si208–O281": [3.95, 3.31, 2.28, 1.94, 1.77, 1.65, 1.64], "O248–H283": [3.4, 2.85, 2.51, 2.05, 1.18, 0.98, 0.98], "O281–H283": [0.96, 0.96, 0.97, 0.98, 1.22, 1.62, 1.54]}}, "r²SCAN": {"distance_along_it_angstrom": [0.0, 0.98, 2.18, 3.18, 4.29, 5.18, 5.99], "uncorrected_energy_eV": [0.0, 0.13, 0.54, 0.67, 1.46, 0.98, 0.83], "lengths_angstrom": {"Si208–O248": [1.63, 1.63, 1.65, 1.69, 1.93, 2.65, 2.93], "Si208–O281": [3.93, 3.43, 2.37, 1.95, 1.77, 1.66, 1.64], "O248–H283": [3.35, 2.91, 2.53, 2.11, 1.19, 0.98, 0.98], "O281–H283": [0.96, 0.96, 0.97, 0.98, 1.23, 1.57, 1.55]}}}, "hydrogen's_vibrations_in_r²SCAN": {"moving_atoms_with_all_others_held": ["H283"], "harmonic_modes_per_cm": {"start": [377, 1153, 3692], "top": ["881i", 1144, 1880], "end": [900, 1095, 3148]}, "zero_point_energy_to_add_eV": {"barrier": {"H": -0.136, "D": -0.096}, "reverse_barrier": {"H": -0.131, "D": -0.093}, "reaction_energy": {"H": -0.005, "D": -0.003}}}, "rates": {"about": "Estimates as (kT/h) exp(−barrier/kT), with any zero-point term above, and with no entropy or tunnelling. They are for atoms that already lie as at that end, so the supply of a reactant isn't in them. A barrier under 0.15 eV has none, nor has a path with no top between its ends, or an end that is held or that lies over a dip. The isotope ratio is from the harmonic partition functions of the modes above. An error of 0.1 eV is a factor of 18 at 125 °C, and of 6 at 400 °C.", "forward at 125 °C": {"log10_per_second": {"HSE06": -4.5, "HISS": -5.7, "r²SCAN": -4.0, "r²SCAN+rVV10": -3.7, "RPBE": -5.6}, "spread_in_decades": 2.0, "rate_over_that_with_D_for_every_moving_H": 3.8}, "forward at 400 °C": {"log10_per_second": {"HSE06": 2.9, "HISS": 2.1, "r²SCAN": 3.2, "r²SCAN+rVV10": 3.3, "RPBE": 2.2}, "spread_in_decades": 1.2, "rate_over_that_with_D_for_every_moving_H": 2.4}, "reverse at 125 °C": {"log10_per_second": {"HSE06": 6.5, "HISS": 5.2, "r²SCAN": 6.5, "r²SCAN+rVV10": 6.6, "RPBE": 8.1}, "spread_in_decades": 2.9, "rate_over_that_with_D_for_every_moving_H": 3.3}, "reverse at 400 °C": {"log10_per_second": {"HSE06": 9.3, "HISS": 8.6, "r²SCAN": 9.3, "r²SCAN+rVV10": 9.4, "RPBE": 10.3}, "spread_in_decades": 1.7, "rate_over_that_with_D_for_every_moving_H": 2.2}}, "electrons_in_HSE06": {"gap of 4H-SiC, eV": 3.13, "start": {"iao_charges": {"O281": -0.79, "H282": 0.39, "H283": 0.39, "Si208": 1.79, "O248": -0.9}, "localised orbitals over the valence edge of 4H-SiC": [{"eV": -1.92, "spin": "both", "filling": 1.0, "largest_shares": {"O281": 0.36}}]}, "top": {"iao_charges": {"O281": -0.74, "H282": 0.41, "H283": 0.38, "Si208": 1.76, "O248": -0.84}}, "end": {"iao_charges": {"O281": -0.81, "H282": 0.41, "H283": 0.37, "Si208": 1.79, "O248": -0.83}}}, "ends_in_HSE06": {"start": [{"atom": "O281", "bonds_angstrom": {"H282": 0.959, "H283": 0.961}, "bond_angles_degrees": [104.5]}, {"atom": "H282", "bonds_angstrom": {"O281": 0.959}}, {"atom": "H283", "bonds_angstrom": {"O281": 0.961}}, {"atom": "Si208", "bonds_angstrom": {"O255": 1.621, "O248": 1.628, "O233": 1.628, "O222": 1.652}, "bond_angles_degrees": [100.0, 101.8, 107.2, 114.5, 114.8, 118.9]}, {"atom": "O248", "bonds_angstrom": {"Si208": 1.628, "Si176": 1.653}, "bond_angles_degrees": [134.1]}], "end": [{"atom": "O281", "bonds_angstrom": {"H282": 0.961, "Si208": 1.637}, "bond_angles_degrees": [116.0]}, {"atom": "H282", "bonds_angstrom": {"O281": 0.961}}, {"atom": "H283", "bonds_angstrom": {"O248": 0.98}}, {"atom": "Si208", "bonds_angstrom": {"O233": 1.619, "O255": 1.624, "O281": 1.637, "O222": 1.65}, "bond_angles_degrees": [97.1, 99.4, 102.2, 105.3, 122.3, 133.2]}, {"atom": "O248", "bonds_angstrom": {"H283": 0.98, "Si176": 1.627}, "bond_angles_degrees": [121.2]}]}, "near_atoms_in_HSE06_angstrom": {"start": {"H283": [2.03, 0.9, 0.83], "O248": [-0.58, -0.56, -0.78], "O281": [2.07, 0.81, 1.78], "H282": [1.64, -0.03, 1.95], "Si208": [-0.35, -1.86, 0.17], "O273": [0.8, 1.8, -0.63], "O278": [-1.11, 1.15, 1.45], "Si202": [-0.52, 2.16, 0.31], "Si176": [-0.86, -0.35, -2.4], "O255": [-1.64, -1.81, 1.14], "O260": [2.48, -1.07, -0.89], "C162": [0.83, 0.19, -3.0], "O222": [1.09, -2.03, 0.96], "O233": [-0.28, -3.17, -0.81], "O246": [-1.7, 2.61, -0.71], "Si178": [2.16, -1.04, -2.51], "Si200": [2.52, -2.31, 0.16], "C159": [-2.21, 0.92, -2.86], "C158": [-1.34, -2.03, -3.06], "Si205": [-3.05, -2.58, 0.79], "Si173": [-0.13, -3.29, -2.44], "O259": [-0.06, 1.98, 3.75], "O241": [-3.12, -2.64, -0.82], "Si171": [-4.04, 0.37, -2.4], "O224": [3.83, -2.3, 1.08], "O227": [-0.55, -3.74, 3.35], "O253": [4.86, -0.29, 2.23], "O272": [2.25, 1.21, 4.67], "O280": [-0.43, -5.18, 1.25], "O277": [4.56, 2.35, 2.82]}, "top, those over 0.1 Å from the start": {"H283": [0.0, 0.0, 0.0], "O248": [-0.7, -0.55, -0.77], "O281": [0.53, -0.35, 1.04], "H282": [1.48, -0.26, 1.08], "Si208": [-0.05, -1.9, 0.42], "O273": [0.66, 1.84, -0.62], "O278": [-1.39, 1.35, 1.4], "Si202": [-0.65, 2.31, 0.3], "O255": [-1.48, -1.93, 1.22], "O260": [2.42, -1.27, -0.81], "O222": [1.35, -2.61, 1.1], "O233": [-0.12, -3.04, -0.79], "O246": [-1.78, 2.79, -0.74], "Si200": [2.66, -2.58, 0.17], "Si205": [-2.93, -2.57, 0.81], "O259": [0.02, 1.86, 3.59], "O224": [4.08, -2.43, 0.93], "O253": [4.78, -0.35, 2.22]}, "end, those over 0.1 Å from the start": {"H283": [-0.69, -0.22, -0.15], "O248": [-1.37, -0.13, -0.84], "O281": [0.51, -0.56, 0.76], "H282": [1.37, -0.3, 0.42], "Si208": [0.15, -2.16, 0.64], "O273": [0.69, 1.85, -0.6], "O278": [-1.33, 1.28, 1.43], "Si202": [-0.67, 2.24, 0.28], "Si176": [-1.01, -0.26, -2.42], "O255": [-1.36, -2.06, 1.24], "O260": [2.51, -1.33, -0.79], "C162": [0.8, 0.16, -2.88], "O222": [1.55, -2.8, 1.22], "O233": [-0.01, -2.9, -0.79], "O246": [-1.8, 2.74, -0.77], "Si178": [2.15, -1.1, -2.42], "Si200": [2.81, -2.64, 0.18], "C159": [-2.28, 1.01, -2.99], "Si205": [-2.86, -2.6, 0.81], "O259": [0.04, 1.89, 3.6], "O241": [-2.98, -2.71, -0.79], "O224": [4.24, -2.47, 0.88]}}, "other_routes_in_r²SCAN": ["Its top lies 0.12 eV over the given one's."], "run_times": ["r²SCAN relaxation in our DFT code (280 atoms): 35 s on 16 vCPUs (AMD EPYC).", "r²SCAN single point with a search for lower states in our DFT code, 4 runs (280 to 283 atoms): 89 to 249 s each on 16 vCPUs (AMD EPYC, Intel Xeon).", "sketches of the reaction's routes from a model of springs: 4 s on 2 vCPUs (AMD EPYC).", "searches for saddles and their ends with a learned potential, and not DFT (283 atoms): 40 s on one shared H100.", "r²SCAN single point in our DFT code, 2 runs (283 atoms): 56 to 120 s each on 16 vCPUs (Intel Xeon).", "r²SCAN relaxation of a reaction's end in our DFT code, 4 runs (283 atoms): 80 to 229 s each on 16 vCPUs (AMD EPYC, Intel Xeon, Intel Xeon 6975P-C).", "r²SCAN elastic band in our DFT code, 2 runs (283 atoms): 773 to 1,502 s each on 16 vCPUs (AMD EPYC, Intel Xeon).", "HSE06 relaxation in our DFT code (280 atoms): 266 s on 16 vCPUs (AMD EPYC).", "HSE06 single point with a search for lower states in our DFT code (280 atoms): 32 s on one H200.", "HSE06 relaxation of a reaction's end in our DFT code, 2 runs (283 atoms): 314 to 454 s each on 16 vCPUs (AMD EPYC 9755, Intel Xeon).", "HSE06 elastic band in our DFT code (283 atoms): 86 s on one H100.", "HSE06 single point with a search for lower states in our DFT code, 3 runs (283 atoms): 423 to 1,165 s each on 32 vCPUs (AMD EPYC, Intel Xeon).", "HISS single point with a search for lower states in our DFT code, 3 runs (283 atoms): 592 to 725 s each on 32 vCPUs (AMD EPYC, Intel Xeon).", "HISS single point with a search for lower states in our DFT code (280 atoms): 51 s on one H200.", "RPBE single point with a search for lower states in our DFT code, 4 runs (280 to 283 atoms): 58 to 99 s each on 16 vCPUs (AMD EPYC).", "r²SCAN+rVV10 single point with a search for lower states in our DFT code, 4 runs (280 to 283 atoms): 80 to 194 s each on 16 vCPUs (AMD EPYC).", "r²SCAN displacements of hydrogen in our DFT code, 3 runs (283 atoms): 125 to 225 s each on 16 vCPUs (AMD EPYC, Intel Xeon, Intel Xeon 6975P-C)."]}